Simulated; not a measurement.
{"formula": "La3CS2", "space_group": "Fddd", "property": "relaxed structure and formation energy", "method": {"name": "r²SCAN", "program": "dft", "known_error": "On compounds other than oxides and halides in our tests, it missed measured formation enthalpies by 0.06 eV per atom and volumes by 1.6% on average. Its competing phases and elements may have used any of our builds. Put on one zero, their energies agreed within 0.13 meV per atom in nine of ten, but about one magnetic run in fifty ended in another state."}, "notes": ["A learned potential took the relaxation's first steps, and DFT finished it. No distortion of lower symmetry was looked for, except any that an order of spins or orbitals brings, so the crystal may be unstable against one.", "The hull is built from a list of measured and predicted phases of these elements, in the same method. Most of those were relaxed by a learned potential and then loosely by DFT, which in a few left the potential's cell as it was.", "The states at the Fermi level are averaged over about 0.1 eV.", "A label such as La1 counts that element's sites, in the structure's order.", "Our list of phases has no other structure of this formula, so none was compared."], "structure": {"origin_choice": 2, "cell": {"a": 8.241, "b": 11.599, "c": 24.355}, "sites": [["La", "16e", 0.3473, 0.125, 0.125], ["La", "32h", 0.1124, 0.3619, 0.2139], ["C", "16g", 0.125, 0.125, 0.0408], ["S", "16g", 0.125, 0.125, 0.377], ["S", "16g", 0.125, 0.125, 0.5443]], "relaxed_in": "r²SCAN", "before_relaxation": {"source": "a calculated one from the Alexandria database", "space_group": "Fddd", "origin_choice": 2, "cell": {"a": 8.219, "b": 11.571, "c": 24.354}, "sites": [["La", "16e", 0.3478, 0.125, 0.125], ["La", "32h", 0.113, 0.362, 0.2137], ["C", "16g", 0.125, 0.125, 0.0409], ["S", "16g", 0.125, 0.125, 0.3769], ["S", "16g", 0.125, 0.125, 0.5445]]}}, "values": {"formation_energy_eV_per_atom": -1.729, "energy_above_hull_meV_per_atom": 8, "cohesive_energy_eV_per_atom": 5.95, "band_gap_eV": 0.0, "states_at_fermi_level_per_eV_per_atom": 0.29, "unenhanced_sommerfeld_coefficient_mJ_per_K2_per_mol_of_atoms": 0.69, "density_g_per_cm3": 5.62, "volume_Å3_per_atom": 24.25, "magnetic_order": "none", "dimensions_of_bonding": 3, "is_polar": false, "nearest_neighbours_Å": {"La–C": 2.71, "La–S": 2.91}, "neighbours": {"La1": "2 C at 2.75 Å, 4 S (2 at 2.91 and 2 at 3.02 Å) and 7 La at 3.66 to 4.00 Å [LaC₂S₄ octahedron, angles 81 to 96°]", "La2": "2 C at 2.71 and 2.75 Å, 4 S at 2.92 to 3.06 Å and 7 La at 3.64 to 4.00 Å [LaC₂S₄ octahedron, angles 83 to 96°]", "C": "6 La (2 at 2.71 and 4 at 2.75 Å)", "S1": "6 La (2 at 2.91, 2 at 2.96 and 2 at 3.03 Å)", "S2": "6 La (2 at 2.92, 2 at 3.02 and 2 at 3.06 Å)"}, "lowest_mixture_of_other_formulas": [{"formula": "La6CS5", "space_group": "C2/m", "share_of_atoms": 0.714, "formation_energy_eV_per_atom": -2.09, "structure_is_from": "Alexandria"}, {"formula": "La2C2S", "space_group": "C2/m", "share_of_atoms": 0.179, "formation_energy_eV_per_atom": -1.233, "structure_is_from": "our own calculations"}, {"formula": "La2C", "space_group": "R-3m", "share_of_atoms": 0.107, "formation_energy_eV_per_atom": -0.223, "structure_is_by_analogy": true}], "energy_above_that_mixture_meV_per_atom": 8}, "notes_on_the_results": {"notes": ["Through its 2 C and 4 S, each La shares edges with 12 La, and corners with 6 La (La–C/S–La 172 to 178°).", "The formation energy is relative to double hcp La, graphite and orthorhombic S₈.", "The relaxed crystal is itself among the listed phases, one from Alexandria.", "No lower state came from starting with parallel spins."]}, "run_times": {"relaxation_and_ground_state": ["The learned potential PET-MAD, first guess at the structure, which DFT may not use (24 atoms): 9 s on 4 vCPUs (AMD EPYC).", "r²SCAN single point (24 atoms, 25 k-points, spin-polarised): 27 s on 4 vCPUs (AMD EPYC).", "r²SCAN single point, 4 runs (24 atoms): from 11 s (75 k-points, light settings) to 22 s (144 k-points) on 16 vCPUs (AMD EPYC), summing to 68 s.", "r²SCAN relaxation (24 atoms, 96 k-points, 4 steps): 29 s on 16 vCPUs (AMD EPYC).", "r²SCAN single point with band energies (24 atoms, 96 k-points, bands at 77 k-points): 43 s on 16 vCPUs (AMD EPYC).", "Together these used 40 vCPU-minutes."]}}